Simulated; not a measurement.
{"formula": "Na6Nb8O15(PO4)5", "space_group": "R32", "property": "refractive index and optical absorption", "method": {"name": "r²SCAN by independent particles, moved to HSE06's gap, without excitons, local fields, phonons or spin–orbit coupling", "program": "dft", "known_error": "Our tests don't cover a spectrum that fails its checks."}, "notes": ["Coordinates of k are in the reciprocal axes of the conventional cell.", "The remaining notes are on the crystal's structure and ground state.", "r²SCAN can choose the wrong magnetic order, or give one to a crystal that really has none."], "caution": "Some of these results are doubtful; see the notes after them.", "values": {"refractive_index_at_589_nm": null, "onset_of_direct_absorption_at_1_per_μm_eV": null}, "structure": {"cell": {"a": 8.933, "c": 30.089}, "sites": [["Na", "9d", 0.7853, 0, 0], ["Na", "9e", 0.5748, 0, 0.5], ["Nb", "6c", 0, 0, 0.2634], ["Nb", "18f", 0.01, 0.243, 0.5633], ["P", "6c", 0, 0, 0.0955], ["P", "9d", 0.4393, 0, 0], ["O", "6c", 0, 0, 0.0457], ["O", "9e", 0.2335, 0, 0.5], ["O", "18f", 0.015, 0.8307, 0.4309], ["O", "18f", 0.0228, 0.1949, 0.7676], ["O", "18f", 0.0387, 0.2903, 0.6315], ["O", "18f", 0.059, 0.859, 0.3105], ["O", "18f", 0.076, 0.183, 0.1156]], "relaxed_in": "r²SCAN", "starting_structure": "a measured one from the Crystallography Open Database"}, "ground_state": {"method": "r²SCAN", "program": "dft", "energy_above_hull_meV_per_atom": 0, "magnetic_order": "ferromagnetic", "kind_of_order_is_decided_in_this_method": false}, "notes_on_the_results": {"notes": ["The unshifted direct gap is under 0.15 eV. The dipoles grow as one over that gap, and a shift doesn't shrink them, so the absorption near the edge can be far too high. So none of the figures in these notes is given as a value.", "Optical spectrum by independent particles, in the DFT code with r²SCAN, without excitons, local fields, phonons or spin–orbit coupling. Every transition is moved up by 0.29 eV, which makes the least direct gap 0.40 eV, as in HSE06. The band gap in HSE06 is 0.38 eV, and without phonons nothing is absorbed between the two.", "The transition across r²SCAN's least direct gap, at a point near k = (0.24, 0.38, 1), is weak: its Kane energy 2|p|²/m is 0.01 eV, as a mean over polarisations (0.02 across c and 0.00 along c). No transition at that point up to 3.0 eV higher has a mean Kane energy of 1 eV.", "Averaged over polarisations, absorption reaches 1 per μm (10⁴ cm⁻¹) at 0.40 eV, which is 0.02 eV above the band gap of 0.38 eV, and 10 per μm at 1.21 eV. At 589 nm (2.10 eV) it is 0.56 per μm.", "Some polarisation reaches 1 per μm at 0.40 eV, but from 0.72 to 1.03 eV none does, and only at 1.05 eV do they all. So no spread is given. By axis, it is first reached at 0.40 eV across c and 1.05 eV along c. In between, the strongest absorption falls back to 0.00 per μm, at 0.88 eV.", "Up to 7 eV, the mean ε₂, smoothed by 0.1 eV, has peaks of 2.6 at 1.2 eV, 2.3 at 1.7 eV and 5.0 at 5.4 eV.", "With the ions held, the mean permittivity is 6.74 in the static limit, for a long-wave index of 2.60 and a birefringence of 0.495. At 589 nm the mean refractive index is 1.69 (1.82 across c and 1.41 along c), with a birefringence of 0.414. That photon's energy lies above the direct gap, so the index there is the real part of a complex one, and can change fast with the wavelength. The mean index rises by 0.4986 from 656 to 486 nm, for an Abbe number of 1.4, which doesn't count, since the crystal absorbs at or near those wavelengths.", "Sunlight (AM1.5G) offers 67.2 mA/cm² above the band gap of 0.38 eV, of which a film 500 nm thick on a mirror, with no reflection at its front, absorbs 42.6. With only the radiative loss of a perfect absorber with that gap, the film's efficiency would be 5.1%.", "The shift exceeds the gap that it corrects, so the strength of the absorption near the edge is uncertain. In a magnet one shift for all transitions is crude, and those within an ion's own shell, which colour many such crystals, are missing.", "The remaining notes are on the crystal's structure and ground state.", "In r²SCAN, a gap as narrow as this crystal's is often half the real one, or less."]}, "run_times": {"this_property": ["HSE06 single point with band energies, 3 runs (54 atoms, 16 k-points, spin-polarised): from 3.0 min to 8.2 min (both of those: bands at 4 k-points) on 32 vCPUs, summing to 17 min.", "PBEsol+U single point, 2 runs (54 atoms, 4 k-points, spin-polarised): 12 to 13 s each on 4 vCPUs (AMD EPYC).", "PBEsol+U search for the lowest filling of the orbitals (54 atoms, 4 k-points, spin-polarised, light settings): 3.7 min on 4 vCPUs (AMD EPYC).", "r²SCAN single point with independent-particle optics (54 atoms, 196 k-points, 389 bands, k·p interpolation between the k-points, spin-polarised): 4.6 min on 16 vCPUs (AMD EPYC).", "r²SCAN single point with independent-particle optics (54 atoms, 196 k-points, 1 k-point for the optics, 101 empty bands, spin-polarised): 3.6 min on 16 vCPUs (AMD EPYC).", "Together these used 11 vCPU-hours."]}}